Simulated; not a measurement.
{"formula": "Cu4Zn5Ga", "space_group": "C2/m", "property": "optical response and colour of a metal", "method": {"name": "r²SCAN", "program": "dft", "known_error": "In our tests on 21 metals, its reflectance near 633 nm missed the measured one by 4 percentage points in the median, but by 19 to 28 in copper, TiN and AuAl₂, and in an earlier test by 38 in VN."}, "notes": ["The spectrum is that of independent particles, without local fields or spin–orbit coupling. The free electrons' damping isn't calculated, but taken as 0.1 eV. The transitions between bands are smeared by 0.1 eV, and their lifetimes, which would smooth peaks and dips, are left out.", "A reflectance is a flat surface's at normal incidence, and the colour is that of its mirror reflection in daylight. They and ε are means over polarisations. The film is free-standing and has that mean ε, and the sunlight is AM1.5G. The sphere is far smaller than the wavelength, and a value for a range is a mean over photon energy.", "r²SCAN puts the filled d bands of Cu too high, so any transitions from them begin too low, in a true metal by some tenths of an eV.", "The lowest plasmon is taken as the first energy at which ε₁ rises through zero with an ε₂ under 2, or under 5 if that zero is sharp. The strongest peak of energy loss can lie far higher. Over 8 eV ε₁ often grazes zero, so the plasmon can be many eV wide, and another zero could have counted. Its energy hasn't been tested against measurement."], "values": {"unscreened_plasma_energy_of_free_electrons_eV": 7.08, "least_unscreened_plasma_energy_over_polarisations_eV": 5.9, "polarisation_of_plasmon_and_onset": "in the direction in which the crystal conducts best", "lowest_plasmon_eV": 13.35, "interband_onset_eV": null, "reflectance_percent": {"450 nm": 64, "550 nm": 73, "633 nm": 76, "650 nm": 77}, "permittivity_at_633_nm": {"ε1": -20, "ε2": 17}, "interband_ε2": {"0.5 eV": 89, "0.75 eV": 71, "1 eV": 48, "1.25 eV": 31, "1.5 eV": 27, "2 eV": 16, "3 eV": 11, "5 eV": 5.2}, "plasmonic_quality_−ε1/ε2_at_633_nm": 1.2, "colour_CIELAB": {"L*": 88, "a*": 0, "b*": 7, "C*": 7}, "sunlight_absorbed_by_an_opaque_piece_percent": 23, "daylight_through_a_10_nm_film_percent": 24, "width_of_hyperbolic_range_eV": 0.0, "absorption_of_a_small_sphere_in_water_um2_per_um3": {"400 to 700 nm": 15, "700 to 1350 nm": 2.4}, "mean_interband_ε2_from_800_to_2500_nm": 51}, "structure": {"cell": {"a": 12.787, "b": 3.94, "c": 6.247, "beta": 119.4}, "sites": [["Cu", "4i", 0.177, 0, 0.4295], ["Cu", "4i", 0.4771, 0, 0.7162], ["Zn", "2a", 0, 0, 0], ["Zn", "4i", 0.3197, 0, 0.2633], ["Zn", "4i", 0.3332, 0, 0.8752], ["Ga", "2c", 0, 0, 0.5]], "relaxed_in": "r²SCAN", "starting_structure": "a calculated one from the Alexandria database"}, "ground_state": {"method": "r²SCAN", "program": "dft", "energy_above_hull_meV_per_atom": 68, "magnetic_order": "none"}, "notes_on_the_results": {"notes": ["The free electrons' plasma energy is 7.08 eV (7.9 along b, 7.3 at 8° from c and 5.9 nearly perpendicular to the bc plane). The plasmon is given for light polarised in the direction in which the crystal conducts best. With the transitions between bands, the lowest plasmon lies at 13.35 eV, where that polarisation's ε₁ rises through zero and ε₂, with the free electrons' part, is 0.94.", "For light polarised in the direction in which the crystal conducts best, the ε₂ of the transitions between bands is already over 1 at 0.3 eV, the lowest energy that is looked at, so no onset is given. A clear window, in which it stays under 1 just above the plasmon, is looked for only where the plasmon lies under 5 eV.", "At 633 nm, by axis, ε is −27 + 21i perpendicular to the bc plane, −18 + 12i along b and −13 + 18i along c. Depending on the polarisation, the reflectance runs from 70 to 81%, a contrast of 11 points.", "The absorption of a small sphere of it in water has no strong, clear peak between 0.5 and 5 eV, but rises to 100 μm² per μm³ by 5 eV. The sphere's plasmon needs ε₁ near −3.5 and a small ε₂."]}, "run_times": {"this_property": ["r²SCAN single point with independent-particle optics (10 atoms, 480 k-points, 240-point k-mesh for the optics, 120 bands, k·p interpolation between the k-points): 43 s on 16 vCPUs (AMD EPYC)."]}}